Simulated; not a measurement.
{"formula": "Li3CuF6", "space_group": "Pna2_1", "property": "relaxed structure and formation energy", "method": {"name": "r²SCAN", "program": "dft", "known_error": "On oxides and halides in our tests, it missed measured formation enthalpies by 0.07 eV per atom and volumes by 1% on average. Its competing phases and elements may have used any of our builds. Put on one zero, their energies agreed within 0.13 meV per atom in nine of ten, but about one magnetic run in fifty ended in another state."}, "notes": ["The hull is built from a list of measured and predicted phases of these elements, in the same method. Most of those were relaxed by a learned potential and then loosely by DFT, which in a few left the potential's cell as it was.", "In our tests the cohesive energies of 22 transition metals missed by 0.4 eV per atom on average, and a compound carries its elements' errors in proportion.", "A label such as Li1 counts that element's sites, in the structure's order.", "The formation energy is relative to bcc Li, fcc Cu and F₂ molecules.", "The relaxed crystal is itself among the listed phases, one from the Materials Project.", "r²SCAN can choose the wrong magnetic order, or give one to a crystal that really has none."], "caution": "Some of these results are doubtful; see the notes after them.", "structure": {"cell": {"a": 9.519, "b": 8.286, "c": 4.928}, "sites": [["Li", "4a", 0.1036, 0.0515, 0], ["Li", "4a", 0.1245, 0.6377, 0.4885], ["Li", "4a", 0.149, 0.4466, 0.9926], ["Cu", "4a", 0.1288, 0.2599, 0.4945], ["F", "4a", 0.0128, 0.4174, 0.6691], ["F", "4a", 0.0241, 0.0935, 0.6512], ["F", "4a", 0.0228, 0.2554, 0.1711], ["F", "4a", 0.2289, 0.4381, 0.3478], ["F", "4a", 0.2399, 0.2653, 0.8102], ["F", "4a", 0.2469, 0.1103, 0.3137]], "relaxed_in": "r²SCAN", "before_relaxation": {"source": "a calculated one from the Materials Project", "space_group": "Pna2_1", "cell": {"a": 9.464, "b": 8.261, "c": 4.914}, "sites": [["Li", "4a", 0.1049, 0.0527, 0], ["Li", "4a", 0.1247, 0.6386, 0.4885], ["Li", "4a", 0.1488, 0.4466, 0.9918], ["Cu", "4a", 0.1286, 0.2604, 0.495], ["F", "4a", 0.0116, 0.418, 0.6704], ["F", "4a", 0.0234, 0.0928, 0.6514], ["F", "4a", 0.0227, 0.2551, 0.1697], ["F", "4a", 0.2293, 0.4396, 0.3478], ["F", "4a", 0.2402, 0.2664, 0.812], ["F", "4a", 0.2479, 0.1107, 0.3134]]}}, "values": {"formation_energy_eV_per_atom": -2.601, "energy_above_hull_meV_per_atom": 0, "cohesive_energy_eV_per_atom": 3.99, "band_gap_eV": 2.15, "gap_is_direct": false, "least_direct_gap_eV": 2.48, "density_g_per_cm3": 3.39, "volume_Å3_per_atom": 9.72, "magnetic_order": "ferromagnetic", "kind_of_order_is_decided_in_this_method": true, "net_moment_μB_per_formula_unit": 2.0, "dimensions_of_bonding": 3, "is_polar": true, "nearest_neighbours_Å": {"Li–F": 1.86, "Cu–F": 1.87}, "neighbours": {"Li1": "6 F (5 at 1.86 to 2.12 and 1 at 2.39 Å) [LiF₆ octahedron, uneven bonds, angles 74 to 112°]", "Li2 and Li3": "6 F at 1.89 to 2.29 Å [LiF₆ octahedron, uneven bonds, angles 73 to 118°]", "Cu": "6 F at 1.87 to 1.91 Å [CuF₆ octahedron, angles 85 to 95°]", "F1": "1 Cu at 1.91 Å and 4 Li (1 at 2.07, 2 at 2.10 and 1 at 2.29 Å)", "F2": "2 Li at 1.86 and 1.91 Å and 1 Cu at 1.87 Å", "F3 and F6": "3 Li at 1.89 to 2.17 Å and 1 Cu at 1.89 to 1.90 Å", "F4": "1 Cu at 1.90 Å and 3 Li (1 at 1.91, 1 at 2.00 and 1 at 2.05 Å)", "F5": "1 Cu at 1.88 Å and 3 Li (1 at 1.89, 1 at 1.95 and 1 at 2.39 Å)"}, "shortest_distances_of_other_pairs_Å": {"Li–Li": 2.69, "Li–Cu": 2.91}, "lowest_mixture_of_other_formulas": [{"formula": "Li5CuF8", "space_group": "R-3m", "share_of_atoms": 0.7, "formation_energy_eV_per_atom": -2.756, "structure_is_from": "the Materials Project"}, {"formula": "LiCuF4", "space_group": "P2_1/c", "share_of_atoms": 0.3, "formation_energy_eV_per_atom": -2.191, "structure_is_from": "the Materials Project"}], "energy_above_that_mixture_meV_per_atom": -14}, "notes_on_the_results": {"notes": ["DFT reaches this structure both by itself and after a learned potential has taken the relaxation's first steps. No distortion of lower symmetry was looked for, except any that an order of spins or orbitals brings, so the crystal may be unstable against one.", "Through its 6 F, Li1 shares a face with 1 Li, edges with 1 Li and 2 Cu, and corners with 5 Li (Li–F–Li 118 to 130°) and 2 Cu. Through its 6 F, Li2 shares faces with 2 Li, edges with 2 Li and 1 Cu, and corners with 4 Li (Li–F–Li 118 to 139°) and 4 Cu. Through its 6 F, Li3 shares a face with 1 Li, edges with 3 Li and 2 Cu, and corners with 5 Li (Li–F–Li 121 to 136°) and 2 Cu. Through its 6 F, Cu shares edges with 5 Li, and corners with 8 Li.", "Another structure of this formula, one from our own calculations in space group R3, lies 2 meV per atom below the crystal, which counts as a tie, and its volume is about 2% smaller.", "The band gap runs from the top of the valence bands at a point near k = (0.5, 0.5, 0.14) in the majority spin to the bottom of the conduction bands at the zone-boundary point k = (0, 0.5, 0.5) in the other. The least direct gap within one spin lies at the zone-boundary point k = (0, 0.5, 0.5). Here k is in the reciprocal axes of the conventional cell.", "Without a U, the gap in r²SCAN of a compound with moments on an open d shell can be several times too narrow."]}, "run_times": {"relaxation_and_ground_state": ["The learned potential PET-MAD, first guess at the structure, which DFT may not use (40 atoms): 21 s on 4 vCPUs (AMD EPYC).", "r²SCAN single point, 5 runs (40 atoms): from 22 s (16 k-points, light settings) to 57 s (24 k-points, spin-polarised) on 4 vCPUs (Intel Xeon), summing to 3.4 min.", "r²SCAN single point, 18 runs (spin-polarised): from 7 s (40 atoms, 16 k-points, light settings) to 1.7 min (40 atoms, 112 k-points) on 16 vCPUs (Intel Xeon), summing to 11 min.", "r²SCAN relaxation, 2 runs (40 atoms, spin-polarised): 19 s (16 k-points, 4 steps) and 77 s (54 k-points, 6 steps) on 16 vCPUs (Intel Xeon).", "r²SCAN single point with band energies, 2 runs (40 atoms, 112 k-points, spin-polarised): 82 s (bands at 28 k-points) and 1.8 min (bands at 57 k-points) on 16 vCPUs (Intel Xeon).", "Together these used 4.4 vCPU-hours."]}}